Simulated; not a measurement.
{"material": "ZrO2 with Ge on 3.12% of the cation sites and Ti on 3.12% of the cation sites, stress-free", "series": ["Fluorite oxides with 1 Ge on cation sites and 1 Ti on cation sites, in a cell of 32 formula units, stress-free: the host changes", "ZrO2 with 1 Ge on cation sites and 1 X on cation sites, in a cell of 32 formula units, stress-free: the element X changes", "ZrO2 with n Ge on cation sites and n Ti on cation sites, in a cell of 32 formula units, stress-free: the number n changes"], "method": "Plane-wave PAW DFT in our DFT code, with static nuclei, in a neutral periodic cell of 32 formula units, Zr30GeTiO64. Structures were searched with the learned potential PET-MAD, which also proposed the steps, and relaxed on r²SCAN+rVV10's forces at the k-point (¼, ¼, ¼). Values in r²SCAN, PBEsol and LDA are each relaxed again in that functional, on its own lattice, and HSE06's are single points on the r²SCAN+rVV10 structures. Energies, gaps and charges are taken on four k-points that include Γ, after a search for lower electronic states, which also tries spin in the main method, and in the others if the gap is narrow. A gap is between the last filled and the first empty level there, a defect's included. The smooth cutoff is centred at 570 eV, or 510 eV in HSE06. The cell's edges are free and its angles held. The polar phase's long axis is a, its polar and spacer layers alternate along b, and its polar axis is c. Space groups are those of the pure oxides. The starting state was tested for a plateau by relaxing its atoms further, towards 0.001 eV/Å, and then its cell if they moved, and any fall of over 0.5 meV per formula unit was kept. The reversed states and any minimum on a route weren't tested so. The cations are in one fixed quasi-random arrangement. Coordinations are Hoppe's effective ones, with their weighted bond lengths. The dopants' and vacancies' sites aren't searched again in the reversed state, so it can differ in energy. Uniform reversal is a climbing elastic band on which the rows of anions along c are held in step, as is the ions' net shift along a and b. The atoms are otherwise free. A barrier is its top over the starting state. That top wasn't tested for a second unstable direction, so a lower way may lie beside it. The polarisation is half the charge that a reversal moves along c, by Berry phases. Those phases, and the images' and the reversed state's energies, are at (¼, ¼, ¼). The steepest slope is the field along c at which the band's own path would run downhill throughout. Nothing is relaxed in a field, so it only estimates the intrinsic coercive field. Real films switch by nuclei and moving walls, at lower fields. The free path holds no atoms, and its barrier depends on the cell's size. It was searched with PET-MAD, on which its way between the saddles rests. The other methods have only the saddle that is highest in the main one.", "known_errors": ["The checks against measurements give mean differences, for r²SCAN+rVV10 unless another method is named. Our marks were set beforehand. A value's is in brackets, and changes between compositions or stresses have to be within 50% of their size, with 80% going the right way.", "The polarisation by the tetragonal route, against spontaneous ones inferred from Y-doped HfO2 films: 12% off on 3 values (mark 20%). This met our marks.", "That polarisation, against √3 times the remanent one of (111) HfO2 films with Ce, Y or Zr: 2.1 times as large on 5 values (mark 20%); the changes are 46% off; 2 of 2 go the right way. This missed our marks. A remanent value counts only the part of a film that is polar and switches.", "The steepest slope of a uniform reversal's energy against its polarisation, on the route where it's least, against the coercive fields along c of (111) HfO2 films with Ce, Y or Zr: 7.7 times as large on 5 values (mark 50%). This missed our marks. Films switch by nuclei and moving walls.", "Barriers have no measured values. Other dopants weren't checked, nor the effects of vacancies or strain.", "VASP's r²SCAN+rVV10 differs by 4% on 22 barriers (of 74 meV per formula unit on average).", "In undoped crystals, on 24 barriers (of 106 meV per formula unit on average), the differences from the RPA are 5% for r²SCAN+rVV10, 7% for r²SCAN, 5% for PBEsol, 9% for LDA and 12% for HSE06.", "The free path is searched twice, the second time harder, and the lower sound one is kept. ", "Our DFT code warns that the Berry phases' mesh is coarse, but 2×2×4 k-points changed 15 polarisations by 0.3% at most.", "Another quasi-random arrangement of the dopants changed 48 uniform barriers by 11% on average, and 37 meV per formula unit at most."], "starting_state": {"r²SCAN+rVV10": {"a_b_c_A": [5.283, 5.043, 5.069], "volume_per_cation_site_A3": 33.76, "by_element": {"Ge": {"coordination": 5.2, "bond_A": 1.906, "bader_charge_e": 2.5}, "Zr": {"coordination": 6.6, "bond_A": 2.139, "bader_charge_e": 2.69}, "Ti": {"coordination": 5.6, "bond_A": 1.989, "bader_charge_e": 2.36}, "O": {"coordination": 3.3, "bond_A": 2.122, "bader_charge_e": -1.34}}, "mean_anion_shifts_from_fluorite_A": {"tetragonal_along_a": 0.377, "polar_along_c": 0.254, "antipolar_along_c": 0.264}}, "gap_eV": {"r²SCAN+rVV10": 3.44, "HSE06": 4.7}}, "uniform_reversal": {"by the tetragonal structure": {"motion": "The threefold oxygens go back through their fluorite sites, and the same layers end polar.", "barrier_meV_per_formula_unit": {"r²SCAN+rVV10": 26.1, "r²SCAN": 24.7, "PBEsol": 27.4, "LDA": 28.2, "HSE06": 24.1}, "polarisation_uC_per_cm2": {"r²SCAN+rVV10": 48.1, "r²SCAN": 45.1, "PBEsol": 49.5, "LDA": 52.4}, "steepest_slope_as_a_field_there_and_back_MV_per_cm": {"r²SCAN+rVV10": [8.3, 7.8], "r²SCAN": [7.4, 7.4], "PBEsol": [7.4, 8.1], "LDA": [10.5, 9.1]}, "reversed_state's_energy_meV_per_formula_unit": {"r²SCAN+rVV10": 4.3, "r²SCAN": 5.1, "PBEsol": 3.6, "LDA": 3.3}, "r²SCAN+rVV10": {"tetragonal_minimum": "yes", "note": "A structure on the way lies below both polar states, so they're only metastable against it.", "anions'_mean_travel_against_the_cations_A": 0.518, "effective_charge_of_an_anion_over_that_travel_e": -1.96, "images": {"charge_switched_uC_per_cm2": [0.0, 6.6, 13.1, 20.3, 27.8, 36.4, 47.2, 58.4, 67.1, 74.9, 82.7, 89.5, 96.2], "energy_meV_per_formula_unit": [0.0, 4.2, 12.4, 16.3, 12.7, 3.1, -3.6, 5.9, 20.5, 26.3, 20.7, 9.8, 4.3], "largest_force_left_eV_per_A": 0.03}}, "top": {"r²SCAN+rVV10": {"a_b_c_A": [5.265, 5.073, 5.078], "volume_per_cation_site_A3": 33.91, "by_element": {"Ge": {"coordination": 4.0, "bond_A": 1.815, "bader_charge_e": 2.49}, "Zr": {"coordination": 6.3, "bond_A": 2.13, "bader_charge_e": 2.69}, "Ti": {"coordination": 4.5, "bond_A": 1.935, "bader_charge_e": 2.34}, "O": {"coordination": 3.0, "bond_A": 2.107, "bader_charge_e": -1.34}}, "mean_anion_shifts_from_fluorite_A": {"tetragonal_along_a": 0.342, "polar_along_c": -0.145, "antipolar_along_c": -0.124}}, "gap_eV": {"r²SCAN+rVV10": 3.62, "HSE06": 4.88}}}, "with the layers changing roles": {"motion": "The spacer layers turn polar as the polar ones turn into spacers. Halfway is the Pbcn structure, or the tetragonal one where the antipolar shift vanishes.", "barrier_meV_per_formula_unit": {"r²SCAN+rVV10": 24.3, "r²SCAN": 21.9, "PBEsol": 26.2, "LDA": 25.4, "HSE06": 23.4}, "polarisation_uC_per_cm2": {"r²SCAN+rVV10": 47.6, "r²SCAN": 44.5, "PBEsol": 49.1, "LDA": 52.1}, "steepest_slope_as_a_field_there_and_back_MV_per_cm": {"r²SCAN+rVV10": [6.8, 7.5], "r²SCAN": [6.7, 6.7], "PBEsol": [7.5, 7.7], "LDA": [7.6, 8.4]}, "reversed_state's_energy_meV_per_formula_unit": {"r²SCAN+rVV10": -0.3, "r²SCAN": 0.2, "PBEsol": -0.5, "LDA": -1.0}, "antipolar_shift_near_halfway_A": {"r²SCAN+rVV10": 0.03, "r²SCAN": 0.02, "PBEsol": 0.02, "LDA": 0.02}, "r²SCAN+rVV10": {"anions'_mean_travel_against_the_cations_A": 0.513, "effective_charge_of_an_anion_over_that_travel_e": -1.95, "images": {"charge_switched_uC_per_cm2": [0.0, 5.4, 11.1, 17.4, 23.8, 30.0, 37.4, 45.9, 57.0, 64.7, 70.6, 78.1, 84.1, 89.7, 95.2], "energy_meV_per_formula_unit": [0.0, 3.2, 10.9, 18.9, 22.7, 20.6, 14.7, 11.0, 15.5, 22.1, 24.4, 20.4, 11.8, 3.5, -0.3], "largest_force_left_eV_per_A": 0.08}}, "top": {"r²SCAN+rVV10": {"a_b_c_A": [5.263, 5.073, 5.072], "volume_per_cation_site_A3": 33.85, "by_element": {"Ge": {"coordination": 4.2, "bond_A": 1.846, "bader_charge_e": 2.49}, "Zr": {"coordination": 6.2, "bond_A": 2.129, "bader_charge_e": 2.69}, "Ti": {"coordination": 5.2, "bond_A": 1.959, "bader_charge_e": 2.36}, "O": {"coordination": 3.0, "bond_A": 2.108, "bader_charge_e": -1.34}}, "mean_anion_shifts_from_fluorite_A": {"tetragonal_along_a": 0.337, "polar_along_c": -0.12, "antipolar_along_c": 0.114}}, "gap_eV": {"r²SCAN+rVV10": 3.66, "HSE06": 4.95}}}, "across the cation planes": {"motion": "The threefold oxygens go on through a plane of cations, by the Pbcm structure. That moves charge the opposite way to the other two routes.", "barrier_meV_per_formula_unit": {"r²SCAN+rVV10": 129.6, "r²SCAN": 145.7, "PBEsol": 131.7, "LDA": 124.9, "HSE06": 167.1}, "polarisation_uC_per_cm2": {"r²SCAN+rVV10": 72.7, "r²SCAN": 74.9, "PBEsol": 71.8, "LDA": 70.9}, "steepest_slope_as_a_field_there_and_back_MV_per_cm": {"r²SCAN+rVV10": [14.5, 14.6], "r²SCAN": [15.5, 15.6], "PBEsol": [14.6, 14.6], "LDA": [14.9, 14.8]}, "reversed_state's_energy_meV_per_formula_unit": {"r²SCAN+rVV10": -0.2, "r²SCAN": 0.4, "PBEsol": -0.3, "LDA": -0.7}, "r²SCAN+rVV10": {"anions'_mean_travel_against_the_cations_A": 0.754, "effective_charge_of_an_anion_over_that_travel_e": -2.03, "images": {"charge_switched_uC_per_cm2": [0.0, 9.0, 20.4, 35.5, 53.5, 73.0, 92.0, 110.1, 124.8, 136.5, 145.4], "energy_meV_per_formula_unit": [0.0, 7.3, 34.2, 76.8, 112.4, 129.6, 112.8, 76.1, 38.3, 7.8, -0.2], "largest_force_left_eV_per_A": 0.04}}, "top": {"r²SCAN+rVV10": {"a_b_c_A": [5.273, 4.981, 4.985], "volume_per_cation_site_A3": 32.73, "by_element": {"Ge": {"coordination": 5.6, "bond_A": 1.944, "bader_charge_e": 2.48}, "Zr": {"coordination": 6.2, "bond_A": 2.128, "bader_charge_e": 2.68}, "Ti": {"coordination": 5.5, "bond_A": 1.978, "bader_charge_e": 2.34}, "O": {"coordination": 3.0, "bond_A": 2.1, "bader_charge_e": -1.33}}, "mean_anion_shifts_from_fluorite_A": {"tetragonal_along_a": 0.368, "polar_along_c": 0.622, "antipolar_along_c": 0.621}}, "gap_eV": {"r²SCAN+rVV10": 3.58, "HSE06": 4.82}}}}, "easiest_uniform_route": {"r²SCAN+rVV10": "with the layers changing roles or by the tetragonal structure (within 2 meV)", "r²SCAN": "with the layers changing roles", "PBEsol": "with the layers changing roles or by the tetragonal structure (within 2 meV)", "HSE06": "with the layers changing roles or by the tetragonal structure (within 2 meV)"}, "lowest_free_path_found": {"search": "PET-MAD relaxed 14 paths, towards 3 reversed states. The one that was kept, by its r²SCAN+rVV10 top, began as the route with the layers changing roles, taken as a moving front. It has 2 high summits in PET-MAD, of which r²SCAN+rVV10 refined 1.", "barrier_meV_per_formula_unit": {"r²SCAN+rVV10": 11.9, "r²SCAN": 10.3, "PBEsol": 15.2, "LDA": 14.5, "HSE06": 9.5}, "r²SCAN+rVV10": {"barrier_eV_per_cell": 0.38, "barrier_over_the_lowest_uniform_one": 0.49, "rows_of_oxygen_at_the_top": {"under a fifth of the way": 8, "on their way": 7, "over four fifths of the way": 1}}, "top": {"r²SCAN+rVV10": {"a_b_c_A": [5.264, 5.07, 5.082], "volume_per_cation_site_A3": 33.9, "by_element": {"Ge": {"coordination": 4.0, "bond_A": 1.794, "bader_charge_e": 2.5}, "Zr": {"coordination": 6.3, "bond_A": 2.131, "bader_charge_e": 2.69}, "Ti": {"coordination": 5.3, "bond_A": 1.955, "bader_charge_e": 2.35}, "O": {"coordination": 3.0, "bond_A": 2.106, "bader_charge_e": -1.34}}, "mean_anion_shifts_from_fluorite_A": {"tetragonal_along_a": 0.342, "polar_along_c": 0.133, "antipolar_along_c": 0.125}}, "gap_eV": {"r²SCAN+rVV10": 3.73, "HSE06": 4.99}}}, "changes": {"from": "ZrO2, stress-free", "the barrier to uniform reversal by the tetragonal structure, in meV per formula unit": {"r²SCAN+rVV10": -16.1, "r²SCAN": -16.1, "PBEsol": -14.1, "LDA": -10.8, "HSE06": -17.0, "methods_agree_on_the_sign": "yes"}, "the barrier to uniform reversal with the layers changing roles, in meV per formula unit": "Not compared, as the two cases' bands pass by different structures halfway.", "the barrier to uniform reversal across the cation planes, in meV per formula unit": {"r²SCAN+rVV10": 0.5, "r²SCAN": 3.3, "PBEsol": -3.1, "LDA": -5.8, "HSE06": 3.3, "methods_agree_on_the_sign": "no"}, "the barrier on the lowest free path found, in meV per formula unit": {"r²SCAN+rVV10": -30.3, "r²SCAN": -30.5, "PBEsol": -26.4, "LDA": -23.8, "HSE06": -31.4, "methods_agree_on_the_sign": "yes", "note": "The two paths lead to different reversed states, by different routes, which the methods can rank differently. The two paths differ in kind, as only one has its rows in step at its top."}, "the polarisation that reverses by the tetragonal structure, in μC/cm²": {"r²SCAN+rVV10": -5.6, "r²SCAN": -6.6, "PBEsol": -5.0, "LDA": -4.0, "methods_agree_on_the_sign": "yes"}, "the polarisation that reverses across the cation planes, in μC/cm²": {"r²SCAN+rVV10": 6.2, "r²SCAN": 7.1, "PBEsol": 5.6, "LDA": 4.8, "methods_agree_on_the_sign": "yes"}}, "r²SCAN+rVV10_structure_at_the_top_with_the_layers_changing_roles": {"cell_A": [[10.527, 0.0, 0.0], [0.0, 10.146, 0.0], [0.0, 0.0, 10.144]], "fractional_positions": {"Ge": "0.0113 0.0033 0.0182", "Zr": "0.0123 0.9963 0.5273; 0.9939 0.2438 0.2614; 0.9912 0.2566 0.7764; 0.0062 0.4987 0.0233; 0.0095 0.4979 0.5232; 0.9879 0.7545 0.2702; 0.9947 0.7625 0.7838; 0.2354 0.0020 0.2722; 0.2455 0.9978 0.7747; 0.2588 0.2671 0.0335; 0.2616 0.2555 0.5209; 0.2423 0.4952 0.7743; 0.2581 0.7542 0.0214; 0.2586 0.7508 0.5217; 0.5008 0.0014 0.0268; 0.5065 0.9933 0.5245; 0.4992 0.2509 0.2787; 0.4891 0.2574 0.7765; 0.5045 0.5025 0.0283; 0.5118 0.4924 0.5253; 0.4960 0.7481 0.2762; 0.4936 0.7548 0.7735; 0.7419 0.9921 0.2751; 0.7419 0.0026 0.7751; 0.7472 0.2502 0.0208; 0.7651 0.2524 0.5238; 0.7493 0.4954 0.2726; 0.7446 0.4988 0.7761; 0.7484 0.7524 0.0243; 0.7646 0.7555 0.5303", "Ti": "0.2280 0.5078 0.2758", "O": "0.1562 0.1288 0.1317; 0.0873 0.1145 0.3784; 0.1672 0.1080 0.6242; 0.0739 0.1002 0.8811; 0.1007 0.3770 0.1476; 0.1605 0.3772 0.3914; 0.1054 0.3629 0.6438; 0.1422 0.3640 0.8954; 0.1589 0.6255 0.1399; 0.0854 0.6119 0.3753; 0.1691 0.6054 0.6237; 0.0908 0.6139 0.8818; 0.0814 0.8904 0.1399; 0.1459 0.8657 0.3937; 0.1074 0.8636 0.6482; 0.1495 0.8658 0.8959; 0.4105 0.1538 0.1242; 0.3392 0.1303 0.3786; 0.4156 0.1382 0.6294; 0.3291 0.1448 0.8792; 0.3436 0.4085 0.1551; 0.4092 0.3666 0.4085; 0.3556 0.3837 0.6494; 0.3931 0.3869 0.9005; 0.4165 0.6568 0.1175; 0.3310 0.6226 0.3704; 0.4178 0.6407 0.6228; 0.3384 0.6393 0.8756; 0.3417 0.8958 0.1418; 0.3965 0.8711 0.3992; 0.3545 0.8819 0.6468; 0.3975 0.8857 0.8952; 0.6584 0.1117 0.1296; 0.5867 0.1035 0.3755; 0.6665 0.1074 0.6213; 0.5842 0.1168 0.8797; 0.5988 0.3695 0.1482; 0.6560 0.3637 0.3970; 0.6078 0.3652 0.6507; 0.6422 0.3738 0.9000; 0.6589 0.6111 0.1303; 0.5853 0.6016 0.3726; 0.6680 0.6097 0.6256; 0.5910 0.6172 0.8799; 0.5928 0.8711 0.1487; 0.6477 0.8604 0.3993; 0.6068 0.8669 0.6489; 0.6466 0.8741 0.8993; 0.9119 0.1123 0.1165; 0.8379 0.1390 0.3714; 0.9174 0.1403 0.6264; 0.8274 0.1565 0.8650; 0.8502 0.3641 0.1477; 0.9071 0.3791 0.3933; 0.8570 0.3860 0.6466; 0.8938 0.3931 0.8955; 0.9047 0.6223 0.1348; 0.8379 0.6370 0.3823; 0.9214 0.6439 0.6299; 0.8389 0.6512 0.8748; 0.8352 0.8561 0.1646; 0.8980 0.8836 0.4023; 0.8588 0.8855 0.6573; 0.9035 0.9000 0.9167"}}, "run_times": ["tighter r²SCAN+rVV10 relaxations of the phases in our DFT code, 12 runs (96 atoms): 52 to 91 s each on 8 vCPUs (AMD EPYC 9755).", "one route's r²SCAN+rVV10 relaxations and elastic bands in our DFT code, with starts and steps from PET-MAD, 3 runs (96 atoms): 807 to 2,335 s each on 8 vCPUs (AMD EPYC 9755).", "a search for paths with PET-MAD, and its r²SCAN+rVV10 saddles in our DFT code, 2 runs (96 atoms): 685 to 1,734 s each on 16 vCPUs (AMD EPYC 9755, Intel Xeon 6975P-C).", "r²SCAN+rVV10 single points in our DFT code, with a search for lower electronic states and Bader charges (96 atoms): 1,648 s on 8 vCPUs (AMD EPYC 9755).", "the phases, bands and saddle relaxed again in r²SCAN, in our DFT code, with steps from PET-MAD (96 atoms): 1,685 s on 8 vCPUs (AMD EPYC 9755).", "tighter r²SCAN relaxations of the phases in our DFT code (96 atoms): 235 s on 8 vCPUs (AMD EPYC 9755).", "r²SCAN single points in our DFT code, with a search for lower electronic states (96 atoms): 658 s on 8 vCPUs (AMD EPYC 9755).", "the phases, bands and saddle relaxed again in PBEsol, in our DFT code, with steps from PET-MAD (96 atoms): 964 s on 8 vCPUs (AMD EPYC 9755).", "tighter PBEsol relaxations of the phases in our DFT code (96 atoms): 189 s on 8 vCPUs (AMD EPYC 9755).", "PBEsol single points in our DFT code, with a search for lower electronic states (96 atoms): 170 s on 8 vCPUs (AMD EPYC 9755).", "the phases, bands and saddle relaxed again in LDA, in our DFT code, with steps from PET-MAD (96 atoms): 1,687 s on 8 vCPUs (AMD EPYC 9755).", "tighter LDA relaxations of the phases in our DFT code (96 atoms): 118 s on 8 vCPUs (AMD EPYC 9755).", "LDA single points in our DFT code, with a search for lower electronic states (96 atoms): 133 s on 8 vCPUs (AMD EPYC 9755).", "HSE06 single points in our DFT code, with a search for lower electronic states (96 atoms): 54 s on one H100.", "r²SCAN+rVV10 single points in our DFT code, with a search for lower electronic states and Berry phases (96 atoms): 2,402 s on 8 vCPUs (AMD EPYC 9755).", "r²SCAN single points in our DFT code, with a search for lower electronic states and Berry phases (96 atoms): 2,182 s on 8 vCPUs (AMD EPYC 9755).", "PBEsol single points in our DFT code, with a search for lower electronic states and Berry phases (96 atoms): 452 s on 8 vCPUs (AMD EPYC 9755).", "LDA single points in our DFT code, with a search for lower electronic states and Berry phases (96 atoms): 465 s on 8 vCPUs (AMD EPYC 9755).", "r²SCAN+rVV10 single points in our DFT code, with a search for lower electronic states, 2 runs (96 atoms): 234 to 238 s each on 8 vCPUs (AMD EPYC 9755)."]}